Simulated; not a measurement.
{"material": "amorphous SiO₂/largely crystalline HfO₂ with an oxide layer of 75% Ta and 25% B", "family": "dipole layers between amorphous silica and largely crystalline hafnia", "design": {"dopant": "Ta", "codopant": "B", "share": 25}, "added_cations_1e14_per_cm2": {"B": 1.81, "Ta": 5.44}, "method": "Learned potentials made this structure. NEP89 quenched the two films, and PET-MAD relaxed them, and then, with every mass set to 25 u, melted the middle of the stack at 5000 K, held it at 3200 K for 4.5 ps, cooled it to 1400 K in 9 ps and then to 100 K, and relaxed it. r²SCAN at 500 eV (PAW, Γ point, dipole correction) then relaxed it for up to 12 steps, towards 0.12 eV/Å. Atoms tagged 0 stayed where the potentials put them, and those tagged 2 moved as one body. The undoped stacks' and crystalline oxides' values were calculated beforehand in the DFT code, with the same PAW files. A threshold shift is the vacuum step of a blank, which is the same stack with a layer of HfO₂, less this stack's.", "check_against_measurements": "This method missed its check: for six elements, differences between mean shifts were 0.32 V off, where 0.25 was allowed and predicting no change gives 0.44. That supports a large change's direction, and not its size. The other quantities are unchecked.", "limits": "There is no silicon channel, gate metal or fixed charge, and the layer was put at the interface by hand. The potentials have no explicit long-range electrostatics. PET-MAD's energies favour large dipoles more than r²SCAN's do, so it probably exaggerates differences between layers. The slab's free faces can set its gap. The melt's height is fixed by an assumed volume for each oxide, which the added thickness mostly repeats.", "note": "This is one small glass. Its step scatters from glass to glass by 0.6 to 1.2 V, depending on the layer, so only the mean of many is a prediction. A state's shares are as the DFT code divides it among the atoms, and another division would give other shares.", "zero_of_the_shifts": "The blank only adds HfO₂ to HfO₂, which should shift nothing, yet its vacuum step lies 0.26 ± 0.05 V from that of the stack with no layer, for an unknown cause. So the zero of these shifts is unsure by about that much, and those from the blank were mostly more negative than the measured ones. This layer's mean shift is negative from the blank and positive from the stack with no layer, so the calculation doesn't show which way it moves a threshold.", "threshold_shift_of_all_cells_V": {"mean": -0.189, "standard_error": 0.071, "cells": 127, "mean_from_the_stack_with_no_layer": 0.075}, "r2SCAN": {"vacuum_step_hafnia_less_silica_eV": -1.385, "slab_gap_eV": 3.966, "highest_filled_state_shares": {"O": 0.93, "Si": 0.01, "Hf": 0.03, "Ta": 0.03, "B": 0.0}, "lowest_empty_state_shares": {"O": 0.33, "Si": 0.0, "Hf": 0.08, "Ta": 0.59, "B": 0.0}, "threshold_shift_V": 0.331, "largest_force_left_eV_per_angstrom": 0.081, "dopants": {"B": {"effective_coordination_number": 2.99, "oxygen_bond_angstrom": 1.373, "share_of_its_oxygens_on_Si": 0.83, "share_of_its_oxygens_on_Hf": 0.17}, "Ta": {"effective_coordination_number": 5.27, "oxygen_bond_angstrom": 1.962, "share_of_its_oxygens_on_Si": 0.27, "share_of_its_oxygens_on_Hf": 0.63}}, "Si_O_Si_bridges": 38, "oxygens_on_one_Si": 20, "O_O_bonds": 0}, "structure_from_the_learned_potentials": {"cell_angstrom": [10.5, 10.5, 29.0], "elements": "O Si O O O Si Si Si Si O O Si O O Si O O Si O O O Si O O O O O Si Si Si O O O O O Si O Si O Si O O O Si Si O O O Si Si O O Si O Si O O O O O O Si O O Si O O O O O O Si Hf O O Hf O Hf O Hf O O Hf O Hf O O O O O Hf Hf Hf O O Hf O O O Hf O Hf O Hf O O O O Hf Hf Hf Hf O Hf O O O Hf O O O O O Hf O Hf O O O O Hf O O O O Hf O O O O O Hf O O O O O Ta O O O O O O O Ta O O O B Ta O B O Ta O Ta O Ta O", "tags": "00010110100001111010110111100011010001011100000110011110100001100101011122221121112222111111222122112222111122111222211221212211111221112122221111111111111111111111111111", "positions_angstrom": [[9.705, 2.914, 5.13], [5.353, 4.503, 6.54], [2.316, 9.972, 5.654], [4.645, 4.016, 10.636], [0.91, 6.389, 7.47], [5.806, 6.84, 14.153], [4.618, 0.997, 13.22], [0.956, 6.766, 5.871], [3.134, 6.957, 11.061], [6.154, 0.969, 7.736], [7.594, 1.298, 5.568], [10.492, 2.656, 8.28], [0.578, 3.699, 7.184], [7.278, 8.176, 17.939], [4.081, 2.598, 11.055], [1.843, 7.135, 9.998], [2.463, 10.107, 9.91], [9.18, 1.547, 5.906], [5.109, 9.969, 9.926], [6.654, 5.392, 6.161], [9.193, 6.143, 9.642], [3.748, 9.816, 10.848], [1.204, 1.643, 8.658], [0.001, 7.929, 11.682], [6.397, 5.929, 12.926], [5.101, 2.222, 12.275], [7.022, 6.984, 15.192], [7.882, 5.614, 7.167], [3.874, 9.891, 6.191], [2.011, 6.292, 8.656], [2.536, 6.207, 12.329], [4.375, 6.36, 10.197], [5.508, 2.968, 6.024], [0.433, 4.519, 11.895], [10.183, 0.298, 5.557], [0.75, 9.684, 6.12], [4.953, 0.424, 5.488], [7.82, 5.112, 12.786], [9.308, 1.839, 7.505], [1.32, 3.366, 12.571], [10.473, 10.232, 10.125], [2.559, 2.791, 11.671], [0.666, 5.363, 5.048], [6.073, 1.426, 6.17], [3.725, 6.947, 6.353], [9.153, 5.271, 6.322], [5.13, 4.514, 8.162], [2.578, 4.798, 9.065], [8.634, 4.597, 9.761], [10.303, 4.247, 5.863], [4.221, 5.457, 5.896], [9.787, 3.456, 9.517], [1.164, 0.051, 9.086], [7.902, 0.336, 17.402], [4.201, 4.936, 9.418], [3.804, 10.355, 7.755], [8.992, 9.983, 12.043], [2.442, 7.147, 5.417], [4.506, 8.368, 6.116], [0.769, 9.697, 7.753], [0.193, 8.203, 5.654], [9.023, 0.689, 16.318], [5.894, 0.138, 13.691], [7.91, 7.113, 7.817], [4.909, 0.551, 8.705], [3.668, 8.382, 11.514], [7.689, 4.542, 8.388], [4.24, 1.766, 9.622], [3.37, 6.848, 7.95], [3.63, 0.259, 12.152], [7.947, 4.488, 11.246], [9.673, 9.025, 10.855], [0.922, 6.428, 23.514], [0.914, 2.425, 21.946], [0.922, 4.951, 22.13], [4.42, 1.174, 23.526], [9.75, 1.089, 19.853], [7.745, 7.59, 19.854], [2.672, 5.277, 23.946], [1.075, 1.959, 19.76], [4.412, 8.706, 18.327], [4.273, 5.688, 18.536], [6.17, 3.837, 22.42], [6.172, 0.025, 23.952], [0.919, 1.17, 23.525], [7.918, 10.204, 22.131], [6.304, 0.894, 19.488], [1.283, 8.48, 18.014], [9.85, 7.676, 16.378], [6.686, 4.954, 16.735], [4.474, 2.152, 16.265], [4.603, 1.982, 19.791], [7.921, 6.426, 23.516], [4.417, 7.674, 21.938], [0.92, 10.206, 22.124], [9.717, 4.412, 18.422], [2.669, 2.467, 23.9], [7.916, 2.427, 21.94], [7.881, 3.317, 18.315], [8.179, 6.743, 16.698], [6.173, 7.717, 23.894], [7.92, 1.175, 23.524], [4.421, 10.202, 22.137], [2.67, 3.835, 22.424], [9.587, 3.628, 20.29], [9.598, 8.458, 20.224], [2.745, 3.618, 20.196], [6.38, 2.361, 15.939], [6.17, 9.088, 22.422], [9.669, 9.091, 22.41], [6.128, 9.884, 17.818], [0.515, 6.364, 12.792], [1.747, 4.181, 13.978], [4.421, 6.421, 23.521], [2.664, 7.72, 23.891], [9.663, 2.471, 23.902], [7.916, 7.676, 21.931], [0.919, 7.68, 19.806], [2.904, 0.95, 20.014], [9.671, 5.282, 23.944], [4.42, 4.95, 22.131], [3.657, 3.86, 15.787], [9.671, 7.722, 23.881], [4.459, 7.39, 19.83], [4.417, 2.423, 21.941], [2.669, 9.088, 22.416], [1.385, 6.993, 14.715], [3.82, 1.403, 14.556], [8.376, 5.978, 18.725], [6.153, 8.797, 20.294], [6.106, 4.671, 18.672], [9.672, 0.027, 23.942], [6.171, 5.275, 23.944], [6.17, 6.239, 20.02], [2.584, 8.914, 20.169], [8.035, 2.003, 19.866], [2.666, 0.025, 23.945], [2.611, 6.394, 20.133], [7.92, 4.954, 22.128], [0.923, 7.676, 21.927], [6.167, 2.468, 23.895], [9.668, 3.839, 22.425], [6.172, 3.436, 20.329], [1.374, 0.743, 18.171], [10.329, 10.257, 16.402], [4.694, 3.197, 18.199], [8.686, 0.519, 14.663], [2.758, 5.36, 15.137], [7.783, 3.954, 14.012], [9.235, 2.314, 16.293], [5.468, 8.386, 13.837], [4.39, 6.201, 14.696], [5.836, 9.682, 15.874], [0.605, 9.604, 14.054], [2.186, 5.595, 16.931], [0.879, 8.712, 15.894], [1.066, 3.471, 18.336], [9.222, 4.913, 16.454], [9.076, 6.024, 13.192], [8.577, 7.236, 9.05], [2.42, 4.996, 18.798], [2.544, 9.542, 16.342], [5.752, 9.543, 14.516], [4.276, 0.695, 17.768], [7.812, 3.596, 15.864], [0.57, 5.845, 19.019], [2.686, 9.953, 18.3], [0.398, 1.994, 12.966], [9.984, 0.366, 13.358], [8.658, 8.428, 9.717]]}, "structure_after_r2SCAN": {"cell_angstrom": [10.5, 10.5, 29.0], "elements": "O Si O O O Si Si Si Si O O Si O O Si O O Si O O O Si O O O O O Si Si Si O O O O O Si O Si O Si O O O Si Si O O O Si Si O O Si O Si O O O O O O Si O O Si O O O O O O Si Hf O O Hf O Hf O Hf O O Hf O Hf O O O O O Hf Hf Hf O O Hf O O O Hf O Hf O Hf O O O O Hf Hf Hf Hf O Hf O O O Hf O O O O O Hf O Hf O O O O Hf O O O O Hf O O O O O Hf O O O O O Ta O O O O O O O Ta O O O B Ta O B O Ta O Ta O Ta O", "tags": "00010110100001111010110111100011010001011100000110011110100001100101011122221121112222111111222122112222111122111222211221212211111221112122221111111111111111111111111111", "positions_angstrom": [[9.705, 2.914, 5.13], [5.353, 4.503, 6.54], [2.316, 9.972, 5.654], [4.594, 4.013, 10.615], [0.91, 6.389, 7.47], [5.943, 6.95, 13.854], [4.56, 0.961, 13.094], [0.956, 6.766, 5.871], [3.218, 6.864, 11.088], [6.154, 0.969, 7.736], [7.594, 1.298, 5.568], [10.492, 2.656, 8.28], [0.578, 3.699, 7.184], [7.508, 8.119, 17.514], [4.001, 2.593, 10.973], [1.857, 7.002, 10.094], [2.427, 10.004, 9.862], [9.18, 1.547, 5.906], [5.092, 9.939, 9.902], [6.654, 5.392, 6.161], [9.208, 6.161, 9.624], [3.721, 9.734, 10.789], [1.204, 1.643, 8.658], [-0.065, 8.002, 11.572], [6.474, 5.933, 12.688], [4.966, 2.254, 12.227], [7.147, 7.022, 14.892], [7.882, 5.614, 7.167], [3.874, 9.891, 6.191], [2.011, 6.292, 8.656], [2.709, 6.021, 12.356], [4.425, 6.35, 10.152], [5.508, 2.968, 6.024], [0.482, 4.597, 11.591], [10.183, 0.298, 5.557], [0.75, 9.684, 6.12], [4.953, 0.424, 5.488], [7.856, 5.068, 12.637], [9.308, 1.839, 7.505], [1.232, 3.378, 12.324], [10.436, 10.312, 10.122], [2.447, 2.725, 11.458], [0.666, 5.363, 5.048], [6.073, 1.426, 6.17], [3.725, 6.947, 6.353], [9.153, 5.271, 6.322], [5.13, 4.514, 8.162], [2.584, 4.788, 9.015], [8.672, 4.602, 9.707], [10.303, 4.247, 5.863], [4.221, 5.457, 5.896], [9.804, 3.454, 9.497], [1.147, 0.056, 9.077], [8.067, 0.425, 17.327], [4.194, 4.927, 9.388], [3.804, 10.355, 7.755], [8.8, 10.01, 11.919], [2.442, 7.147, 5.417], [4.506, 8.368, 6.116], [0.769, 9.697, 7.753], [0.193, 8.203, 5.654], [9.184, 0.68, 16.18], [5.95, 0.274, 13.492], [7.91, 7.113, 7.817], [4.909, 0.551, 8.705], [3.644, 8.325, 11.521], [7.689, 4.542, 8.388], [4.218, 1.76, 9.567], [3.37, 6.848, 7.95], [3.587, 0.212, 12.049], [7.965, 4.415, 11.143], [9.58, 9.097, 10.783], [1.072, 6.17, 23.008], [1.063, 2.168, 21.44], [1.071, 4.693, 21.625], [4.57, 0.916, 23.021], [9.874, 0.856, 19.389], [7.947, 7.414, 19.362], [2.821, 5.02, 23.441], [1.146, 1.799, 19.295], [4.564, 8.636, 17.851], [4.476, 5.688, 17.983], [6.319, 3.579, 21.914], [6.322, -0.232, 23.447], [1.068, 0.913, 23.02], [8.068, 9.947, 21.626], [6.328, 0.757, 19.147], [1.462, 8.333, 17.555], [10.006, 7.584, 15.99], [6.812, 4.87, 16.311], [4.555, 2.205, 15.899], [4.605, 1.858, 19.313], [8.07, 6.169, 23.011], [4.566, 7.417, 21.433], [1.07, 9.948, 21.619], [9.942, 4.196, 17.872], [2.818, 2.21, 23.395], [8.065, 2.169, 21.435], [7.947, 3.258, 17.877], [8.376, 6.645, 16.291], [6.322, 7.459, 23.388], [8.069, 0.918, 23.019], [4.571, 9.944, 21.632], [2.82, 3.578, 21.919], [9.815, 3.358, 19.732], [9.799, 8.227, 19.748], [2.88, 3.413, 19.752], [6.477, 2.212, 15.713], [6.319, 8.831, 21.916], [9.819, 8.834, 21.905], [6.27, 9.78, 17.528], [0.498, 6.382, 12.54], [1.677, 4.1, 13.742], [4.57, 6.164, 23.016], [2.813, 7.462, 23.386], [9.812, 2.214, 23.397], [8.065, 7.419, 21.426], [1.103, 7.424, 19.293], [2.984, 0.739, 19.604], [9.821, 5.024, 23.439], [4.569, 4.693, 21.626], [4.086, 3.898, 14.944], [9.82, 7.464, 23.376], [4.599, 7.268, 19.319], [4.566, 2.165, 21.436], [2.818, 8.83, 21.911], [1.429, 7.096, 14.313], [3.716, 1.241, 14.428], [8.606, 5.826, 18.284], [6.31, 8.628, 19.783], [6.219, 4.582, 18.25], [9.821, -0.23, 23.436], [6.32, 5.018, 23.439], [6.334, 6.096, 19.551], [2.763, 8.673, 19.686], [8.149, 1.764, 19.285], [2.815, -0.233, 23.44], [2.8, 6.156, 19.612], [8.069, 4.696, 21.623], [1.072, 7.418, 21.422], [6.317, 2.21, 23.39], [9.818, 3.581, 21.92], [6.217, 3.275, 19.804], [1.512, 0.62, 17.703], [10.367, 10.128, 16.175], [4.477, 3.264, 17.743], [8.693, 0.633, 14.561], [2.977, 5.326, 14.559], [7.816, 3.844, 13.756], [9.494, 2.296, 16.204], [5.786, 8.5, 13.424], [4.497, 6.468, 14.407], [6.12, 9.642, 15.564], [0.556, 9.74, 13.76], [2.441, 5.352, 16.371], [0.991, 8.678, 15.49], [1.297, 3.275, 17.811], [9.35, 4.805, 15.986], [9.135, 5.96, 13.054], [8.581, 7.247, 9.024], [2.683, 4.769, 18.246], [2.674, 9.485, 15.906], [5.977, 9.602, 14.214], [4.405, 0.668, 17.383], [7.912, 3.458, 15.598], [0.797, 5.626, 18.425], [2.824, 9.839, 17.856], [0.222, 2.088, 12.67], [9.868, 0.459, 13.137], [8.63, 8.464, 9.632]]}, "run_times": ["melt and quench of 2 cells with the learned potential PET-MAD, 64 runs (170 atoms): 2,229 to 7,857 s each on 4 vCPUs (AMD EPYC, Intel Xeon).", "r²SCAN relaxation, 128 runs (170 atoms): 117 to 1,176 s each on 16 vCPUs (AMD EPYC, Intel Xeon).", "HSE06 single point, 4 runs (170 atoms): 427 to 1,407 s each on 16 vCPUs (AMD EPYC, Intel Xeon)."]}